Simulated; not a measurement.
{"title": "On fluorinated β-Ga₂O₃(010), with 11.6 F per nm², one Ga atom takes 1 CH₃ in exchange for the surface's halide", "sort": "ligand exchange", "process": "A model of a step in thermal atomic layer etching. Materials and reagents are varied systematically, so this pair needn't be a known or workable etch.", "surface": "fluorinated β-Ga₂O₃(010), with 11.6 F per nm². The reacting atom is one of the top Ga atoms, chosen for its bonds to F. It starts with 3 F and 2 O as neighbours, of which no F is terminal.", "notation": "Each energy is that of its equation's right side less the left, so it's negative where energy is released. What isn't in square brackets is a gas.", "series": [{"series": "On fluorides and fluorinated surfaces, a metal atom takes 1 CH₃ in exchange for the surface's halide", "what_changes": "the surface", "here": "fluorinated β-Ga₂O₃(010), with 11.6 F per nm²"}, {"series": "On fluorinated β-Ga₂O₃(010), with 11.6 F per nm², one Ga atom takes 1 of an anionic ligand in exchange for the surface's halide", "what_changes": "the ligand", "here": "CH₃"}, {"series": "On fluorinated β-Ga₂O₃(010), with 11.6 F per nm², one Ga atom takes one CH₃ after another", "what_changes": "their number", "here": 1}], "method": {"slab": "The slab was cut from the bulk crystal, with 6 planes, of which the lowest 2 are held. Some of the top layer's O were each exchanged for two F, at places that were sought with the learned potential PET-MAD and ranked in r²SCAN+rVV10. Its back has the same ending, which is held too. For this record DFT relaxed all but the 48 held atoms of the slab's 136 (Ga₄₈O₅₆F₃₂), in a periodic cell of 11.59 by 12.21 Å at 104° (1.37 nm²) that is 30 Å high.", "dft": "Plane-wave PAW DFT in our DFT code, with a cutoff of 570 eV (around which the plane waves fade out), the Γ point alone, Gaussian smearing of 0.02 eV and a dipole correction. Each gas is one molecule in a box, at the same cutoff. Structures were converged on r²SCAN+rVV10's own forces, to 0.03 eV/Å unless a doubt says otherwise, by our optimiser, in which a learned potential only chooses the next point. Each energy is then a single point with a search for lower electronic states, magnetic ones included. The values in HSE06-D3(BJ), rev-vdW-DF2, RPBE and ωB97M-V are such single points on r²SCAN+rVV10's structures, and not those methods' own minima or saddles. RPBE has no dispersion term, so can put a state that dispersion binds, as it does a large adsorbed molecule, far too high.", "search": "Each changed surface was searched with the potential PET-MAD-S 1.6, learned from r²SCAN without spin, with D3(BJ) added, in 144 to 624 relaxations from random starts, short hot dynamics, ligands placed anew and hops of anions. Only forms in which every ligand is whole and bonded to the reacting atom, and no other metal atom has moved by over 1.6 Å, were counted. Those counts include a deeper search, from new starts and with more moves of anions, for the surface without its Ga atom and 3 F. The vacancy was also searched without the limit on moves. Molecules' shapes and spins were searched with the learned potential OrbMol-v2. DFT relaxed the lowest one or few of each, and its own lowest is given. A lower form may exist."}, "known_errors": ["This sort missed our check against the temperatures at which chlorosilanes and TiCl₄ begin to etch fluoride powders, which tests only an order. Over 17 cases, the energy of an atom's whole removal from one flat face in r²SCAN+rVV10 put 28 of 38 like pairs (74%) in the measured order, where the mark was 75% and chance gives 50%. Those cases rest on seven slabs, and no other ligand or sort of surface was tested.", "A search with twice the effort and another seed led DFT to a form of one of the changed surfaces over 0.1 eV lower in 11 of 46 repeated cases (by up to 1.33 eV). Those repeats were made without any deeper search. On halides, slabs with 1.5 to 2.1 times the atoms changed 12 cases' energies by 0.076 eV on average (2.1% of their mean size), and by at most 0.22. VASP, on the same structures and where it found the same total moments, changed 26 cases' energies by 0.035 eV on average (1.3% of their mean size), and by at most 0.18. A finer k-mesh changed 24 cases' energies by 0.007 eV on average (0.2% of their mean size), and by at most 0.08.", "With two or more ligands on the atom, one search alone can miss a far lower form. ", "Molecules and crystals passed our check of the changes between like cases, against measured or tabulated enthalpies, which include the vibrations that these energies lack. r²SCAN+rVV10's mean errors, with their shares of the enthalpies' mean size, were 0.17 eV (5%) for 19 sublimations of halides, 0.10 eV (9%) for 13 gaseous dimers and adducts, 0.31 eV (33%) for 9 gas reactions that each exchange two to four F for Cl (half of it from InF₃ alone) and 0.33 eV (35%) for 4 reactions that form gaseous acetylacetonates. In the first two groups its values mostly lie above the enthalpies. On r²SCAN+rVV10's structures the four shares were 4, 8, 50 and 52% in HSE06-D3(BJ); 11, 10, 39 and 46% in rev-vdW-DF2; 43, 42, 41 and 53% in RPBE; 4, 5, 35 and 24% in ωB97M-V.", "Energies are electronic ones, extrapolated to no smearing, with no zero-point, thermal or entropy terms and no spin–orbit coupling. They hold for this slab and coverage, and the slab's size wasn't varied for this case.", "These are differences between minima. No barrier was calculated, nor any decomposition of the ligands, and each gas is the one written molecule, though some would condense or form larger ones."], "values": [{"quantity": "energy to take up the last ligand from its acid", "definition": "[the starting surface] + CH₄ → [the surface with 1 CH₃ on its Ga atom and 1 F fewer] + HF", "eV": {"r²SCAN+rVV10": 1.06, "HSE06-D3(BJ)": 0.69, "rev-vdW-DF2": 0.76, "RPBE": 0.57, "ωB97M-V": 1.0}, "agreement": "The 4 methods with dispersion agree on the sign, and span 0.37 eV, or 35% of r²SCAN+rVV10's value. RPBE, without dispersion, has the same sign as r²SCAN+rVV10."}, {"quantity": "energy for the atom to leave with its ligands", "definition": "[the surface with 1 CH₃ on its Ga atom and 1 F fewer] → [the surface without its Ga atom and 3 F] + GaF₂(CH₃)", "eV": {"r²SCAN+rVV10": 4.47, "HSE06-D3(BJ)": 4.11, "rev-vdW-DF2": 3.69, "RPBE": 2.13, "ωB97M-V": 4.38}, "agreement": "The 4 methods with dispersion agree on the sign, and span 0.78 eV, or 17% of r²SCAN+rVV10's value. RPBE, without dispersion, has the same sign as r²SCAN+rVV10."}, {"quantity": "energy for the atom to leave as its plain halide", "definition": "[the starting surface] → [the surface without its Ga atom and 3 F] + GaF₃", "eV": {"r²SCAN+rVV10": 4.97, "HSE06-D3(BJ)": 4.35, "rev-vdW-DF2": 3.98, "RPBE": 2.21, "ωB97M-V": 4.9}, "agreement": "The 4 methods with dispersion agree on the sign, and span 0.99 eV, or 20% of r²SCAN+rVV10's value. RPBE, without dispersion, has the same sign as r²SCAN+rVV10."}, {"quantity": "energy of the whole removal from this site", "definition": "[the starting surface] + CH₄ → [the surface without its Ga atom and 3 F] + GaF₂(CH₃) + HF", "eV": {"r²SCAN+rVV10": 5.53, "HSE06-D3(BJ)": 4.81, "rev-vdW-DF2": 4.45, "RPBE": 2.71, "ωB97M-V": 5.39}, "agreement": "The 4 methods with dispersion agree on the sign, and span 1.08 eV, or 20% of r²SCAN+rVV10's value. RPBE, without dispersion, has the same sign as r²SCAN+rVV10."}, {"quantity": "energy of the vacancy's healing", "definition": "[the surface without its Ga atom and 3 F] → [the surface without its Ga atom and 3 F, with its other metal atoms free to change sites]", "eV": {"r²SCAN+rVV10": -1.22, "HSE06-D3(BJ)": -1.05, "rev-vdW-DF2": -0.94, "RPBE": -0.64, "ωB97M-V": -1.12}, "agreement": "The 4 methods with dispersion agree on the sign, and span 0.28 eV, or 23% of r²SCAN+rVV10's value. RPBE, without dispersion, has the same sign as r²SCAN+rVV10."}, {"quantity": "dimerisation energy of the product", "definition": "2 GaF₂(CH₃) → (GaF₂(CH₃))₂", "eV": {"r²SCAN+rVV10": -1.89, "HSE06-D3(BJ)": -1.68, "rev-vdW-DF2": -1.54, "RPBE": -1.17, "ωB97M-V": -1.78}, "agreement": "The 4 methods with dispersion agree on the sign, and span 0.35 eV, or 19% of r²SCAN+rVV10's value. RPBE, without dispersion, has the same sign as r²SCAN+rVV10."}, {"quantity": "energy to take up the last ligand from another reagent", "definition": "[the starting surface] + Al(CH₃)₃ → [the surface with 1 CH₃ on its Ga atom and 1 F fewer] + AlF(CH₃)₂", "eV": {"r²SCAN+rVV10": -1.11, "HSE06-D3(BJ)": -1.35, "rev-vdW-DF2": -1.34, "RPBE": -1.49, "ωB97M-V": -1.11}, "agreement": "The 4 methods with dispersion agree on the sign, and span 0.24 eV, or 22% of r²SCAN+rVV10's value. RPBE, without dispersion, has the same sign as r²SCAN+rVV10."}, {"quantity": "energy of the whole removal from this site by that reagent", "definition": "[the starting surface] + Al(CH₃)₃ → [the surface without its Ga atom and 3 F] + GaF₂(CH₃) + AlF(CH₃)₂", "eV": {"r²SCAN+rVV10": 3.36, "HSE06-D3(BJ)": 2.77, "rev-vdW-DF2": 2.35, "RPBE": 0.65, "ωB97M-V": 3.27}, "agreement": "The 4 methods with dispersion agree on the sign, and span 1.01 eV, or 30% of r²SCAN+rVV10's value. RPBE, without dispersion, has the same sign as r²SCAN+rVV10."}], "notes": ["With 1 CH₃, 3 of the surface's own F have gone to new sites, and that state's energy includes this, on which the methods can differ much.", "The energies of leaving and removal are to the vacancy at the atom's own site. Adding the energy of healing gives them once its neighbours have moved."], "states": {"about": "All of these are r²SCAN+rVV10's, unless a key names another method. An atom's number is its place in the cell, and a bonded neighbour is any atom within about 1.3 times the sum of the covalent radii. A slab's gap and edges are those of the whole thin slab at its k-points, surface states and underside included, so they aren't the material's own. Where a molecule has no bound empty level, its LUMO is a state of its box. The dipole is the whole cell's, and is positive where its positive end is on top. Numbers differ from state to state. Positions are those of the reacting atom, its ligands and their bonded neighbours, or of the atoms around a vacancy, with the vacuum along +z.", "each": [{"state": "the starting surface", "formula": "Ga₄₈O₅₆F₃₂", "bonded_neighbours_Å": {"Ga125": "O102 1.85, O116 1.87, F109 1.93, F131 1.94, F129 1.98"}, "bonds_that_tie_it_to_the_surface_Å": {"Ga125": [1.85, 1.87, 1.93, 1.94, 1.98]}, "bader_charges_e": {"Ga125": 2.11}, "gap_eV": {"r²SCAN+rVV10": 3.34, "HSE06-D3(BJ)": 4.58}, "band_edges_from_the_vacuum_eV": {"r²SCAN+rVV10": {"highest_filled": -8.92, "lowest_empty": -5.59}, "HSE06-D3(BJ)": {"highest_filled": -9.83, "lowest_empty": -5.24}}, "dipole_e_Å": 0.0, "positions_Å": "O102 4.33 -0.01 13.62; F109 5.69 2.14 14.81; O116 2.88 2.11 14.84; Ga125 4.26 0.91 15.23; F129 5.79 0.00 16.08; F131 2.89 0.00 16.27"}, {"state": "the surface with 1 CH₃ on its Ga atom and 1 F fewer", "formula": "Ga₄₈CH₃O₅₆F₃₁", "other_starts_relaxed_by_dft_lie_higher_by_eV": [0.4], "bonded_neighbours_Å": {"Ga125": "O116 1.86, O102 1.93, C136 1.92, F109 1.94"}, "bonds_that_tie_it_to_the_surface_Å": {"Ga125": [1.86, 1.93, 1.94]}, "ligands'_bonds_to_metal_atoms_Å": ["CH₃: C136–Ga125 1.92"], "rise_from_its_starting_place_Å": 0.12, "bader_charges_e": {"Ga125": 1.69, "C136": -0.39, "sum over the ligands": -0.22}, "gap_eV": {"r²SCAN+rVV10": 3.12, "HSE06-D3(BJ)": 4.06}, "band_edges_from_the_vacuum_eV": {"r²SCAN+rVV10": {"highest_filled": -9.07, "lowest_empty": -5.95}, "HSE06-D3(BJ)": {"highest_filled": -9.71, "lowest_empty": -5.66}}, "dipole_e_Å": -0.36, "positions_Å": "O102 4.32 0.05 13.69; F109 5.74 2.09 14.82; O116 2.79 2.09 14.85; Ga125 4.22 1.01 15.36; C136 4.35 0.32 17.14; H137 4.48 -0.76 17.15; H138 5.22 0.78 17.61; H139 3.44 0.60 17.66"}, {"state": "CH₄", "formula": "CH₄", "bonded_neighbours_Å": {"H1": "C2 1.09"}, "bader_charges_e": {"H1": -0.01, "C2": 0.02}}, {"state": "HF", "formula": "HF", "bonded_neighbours_Å": {"H1": "F2 0.92"}, "bader_charges_e": {"H1": 0.72, "F2": -0.72}}, {"state": "the surface without its Ga atom and 3 F", "formula": "Ga₄₇O₅₆F₂₉", "other_starts_relaxed_by_dft_lie_higher_by_eV": [0.31], "bonded_neighbours_Å": {"Ga125": "F129 1.74, O103 1.90, O102 1.94, O115 1.96, O113 2.07", "O115": "Ga117 1.78, Ga99 1.89, Ga125 1.96", "O102": "Ga81 1.84, Ga98 1.87, Ga125 1.94", "Ga117": "F131 1.72, F110 1.94, O115 1.78, O90 1.88", "F129": "Ga125 1.74", "F127": "Ga124 1.72", "Ga97": "O112 1.91, O101 1.92, O85 1.93, O105 2.07, O73 2.13, F110 1.94", "Ga124": "F127 1.72, F109 1.87, O114 1.83, O101 1.87"}, "gap_eV": {"r²SCAN+rVV10": 3.19, "HSE06-D3(BJ)": 4.46}, "dipole_e_Å": -0.48, "positions_Å": "Ga97 4.27 13.74 13.60; O102 1.35 11.76 13.66; O115 -0.17 13.72 14.86; Ga117 1.11 14.94 15.05; Ga124 4.48 10.82 15.21; Ga125 -0.06 11.77 14.98; F127 4.19 11.77 16.62; F129 -0.16 11.69 16.72"}, {"state": "GaF₂(CH₃)", "formula": "GaCH₃F₂", "bonded_neighbours_Å": {"Ga1": "F2 1.74, F3 1.74, C4 1.92"}, "bader_charges_e": {"Ga1": 1.73, "F2": -0.73, "F3": -0.73, "C4": -0.39}, "homo_lumo_gap_eV": {"r²SCAN+rVV10": 7.01, "HSE06-D3(BJ)": 7.84}, "positions_Å": "Ga1 7.39 8.11 7.82; F2 6.88 9.74 8.18; F3 6.44 7.47 6.51; C4 8.80 7.17 8.71; H5 9.23 7.79 9.49; H6 8.41 6.25 9.14; H7 9.57 6.90 7.99"}, {"state": "GaF₃", "formula": "GaF₃", "bonded_neighbours_Å": {"Ga1": "F4 1.72, F2 1.72, F3 1.72"}, "bader_charges_e": {"Ga1": 2.07, "F4": -0.69}}, {"state": "the surface without its Ga atom and 3 F, with its other metal atoms free to change sites", "formula": "Ga₄₇O₅₆F₂₉", "other_starts_relaxed_by_dft_lie_higher_by_eV": [0.27, 0.5], "bonded_neighbours_Å": {"Ga124": "O112 1.88, O114 1.89, O102 1.91, O103 1.95, F127 1.94", "O114": "Ga116 1.81, Ga124 1.89, Ga99 1.94", "O102": "Ga81 1.82, Ga98 1.89, Ga124 1.91", "Ga116": "F130 1.72, F126 1.92, O114 1.81, O90 1.85", "F127": "Ga125 1.87, Ga124 1.94", "Ga97": "O85 1.89, O111 1.89, O101 1.93, O105 2.02, O73 2.20, F126 1.94", "Ga98": "O86 1.87, O112 1.88, O102 1.89, O107 1.96, O74 1.98", "Ga125": "F128 1.86, F127 1.87, F110 1.90, F109 1.90, O103 2.02, O104 2.03"}, "gap_eV": {"r²SCAN+rVV10": 3.37, "HSE06-D3(BJ)": 4.61}, "dipole_e_Å": -0.31}, {"state": "(GaF₂(CH₃))₂", "formula": "Ga₂C₂H₆F₄", "other_starts_relaxed_by_dft_lie_higher_by_eV": [0.08], "bonded_neighbours_Å": {"Ga1": "F2 1.74, F3 1.92, F10 1.92, C4 1.92", "Ga8": "F9 1.74, F10 1.92, F3 1.92, C11 1.92"}, "bader_charges_e": {"Ga1": 1.78, "Ga8": 1.78, "F10": -0.76, "C11": -0.39}}, {"state": "Al(CH₃)₃", "formula": "AlC₃H₉", "bonded_neighbours_Å": {"Al1": "C2 1.95, C10 1.95, C6 1.95"}, "bader_charges_e": {"Al1": 2.35, "C10": -0.75}}, {"state": "AlF(CH₃)₂", "formula": "AlC₂H₆F", "bonded_neighbours_Å": {"Al1": "F2 1.66, C3 1.94, C7 1.94"}, "bader_charges_e": {"Al1": 2.41, "F2": -0.89, "C7": -0.77}}]}, "run_times": ["r²SCAN+rVV10 relaxation in our DFT code, with the learned potential PET-MAD choosing the steps, 9 runs (132 to 139 atoms): 33 to 250 s each on 16 vCPUs (AMD EPYC).", "r²SCAN+rVV10 single point in our DFT code, with a search for lower electronic states, 9 runs (132 to 139 atoms): 56 to 87 s each on 16 vCPUs (AMD EPYC).", "search for low forms with the learned potential PET-MAD and D3(BJ), 3 runs (132 to 139 atoms): 1,985 to 3,575 s each on 16 vCPUs (AMD EPYC, Intel Xeon).", "search for low forms with the learned potential PET-MAD and D3(BJ), 3 runs (132 to 136 atoms): 1,759 to 1,982 s each on 32 vCPUs (AMD EPYC, Intel Xeon).", "rev-vdW-DF2 single point in our DFT code, with a search for lower electronic states, 4 runs (132 to 139 atoms): 44 to 64 s each on 16 vCPUs (AMD EPYC).", "RPBE single point in our DFT code, with a search for lower electronic states, 4 runs (132 to 139 atoms): 32 to 43 s each on 16 vCPUs (AMD EPYC).", "HSE06-D3(BJ) single point in our DFT code, with a search for lower electronic states, 4 runs (132 to 139 atoms): 14 to 20 s each on one H200.", "ωB97M-V single point in our DFT code, with a search for lower electronic states, 4 runs (132 to 139 atoms): 28 to 46 s each on one H200.", "search for a molecule's low forms with the learned potential OrbMol-v2, 7 runs (2 to 13 atoms): 12 to 50 s each on 8 vCPUs (AMD EPYC).", "r²SCAN+rVV10 relaxation of a molecule in our DFT code, with the learned potential OrbMol-v2 choosing the steps, 8 runs (2 to 14 atoms): 12 to 35 s each on 16 vCPUs (AMD EPYC).", "r²SCAN+rVV10 single point of a molecule in our DFT code, with a search for lower electronic states, 6 runs (2 to 13 atoms): 29 to 50 s each on 8 vCPUs (AMD EPYC).", "rev-vdW-DF2 single point of a molecule in our DFT code, with a search for lower electronic states, 6 runs (2 to 13 atoms): 18 to 33 s each on 8 vCPUs (AMD EPYC).", "RPBE single point of a molecule in our DFT code, with a search for lower electronic states, 6 runs (2 to 13 atoms): 9 to 19 s each on 8 vCPUs (AMD EPYC).", "HSE06-D3(BJ) single point of a molecule in our DFT code, with a search for lower electronic states, 6 runs (2 to 13 atoms): 19 to 43 s each on 8 vCPUs (AMD EPYC).", "ωB97M-V single point of a molecule in our DFT code, with a search for lower electronic states, 3 runs (2 to 5 atoms): 61 to 72 s each on 8 vCPUs (AMD EPYC).", "a run of our DFT code that needed more memory, 3 runs (7 to 13 atoms): 31 to 53 s each on 8 vCPUs (AMD EPYC).", "ωB97M-V single point of a molecule in our DFT code, with a search for lower electronic states, 4 runs (7 to 14 atoms): 17 to 19 s each on one H200.", "r²SCAN+rVV10 single point of a molecule in our DFT code, with a search for lower electronic states, 2 runs (14 atoms): 35 to 37 s each on 16 vCPUs (AMD EPYC).", "rev-vdW-DF2 single point of a molecule in our DFT code, with a search for lower electronic states (14 atoms): 22 s on 16 vCPUs (AMD EPYC).", "RPBE single point of a molecule in our DFT code, with a search for lower electronic states (14 atoms): 18 s on 16 vCPUs (AMD EPYC).", "HSE06-D3(BJ) single point of a molecule in our DFT code, with a search for lower electronic states (14 atoms): 11 s on one H100."]}